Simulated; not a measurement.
{"film": "amorphous In–W oxide (In:W = 5:1)", "defect": "an oxygen vacancy", "series": "Oxygen vacancies in amorphous In–W oxide (In:W = 5:1), from site to site", "method": "Plane-wave PAW DFT in our DFT code, at the one k-point (¼, ¼, ¼) and at the film's own fixed lattice. r²SCAN found the structures, with the middle of a smooth cutoff at 330 eV in the searches and then at 540 eV. HSE06, DD-PBE0 and HISS are single points at those structures, at 510 eV. DD-PBE0 has 1/ε∞ = 0.258 of exact exchange, by the film's calculated ε∞, and HISS is a double range-separated hybrid. An even number of electrons was relaxed without spin, and then tested for a lower magnetic state in r²SCAN, but in the hybrids' single points only at saddles with a narrow gap, and where W has about a fifth or more of r²SCAN's highest filled level. \"HSE06, relaxed\" is no single point, but has each structure converged again in HSE06. At each charge DFT relaxed starting structures about the site, and for a full shell that stayed there a learned potential proposed more. The lowest form at the site was taken, which needn't be the lowest in the cell. Where hops were searched, it then settled, step by step, into any lower minimum that it reaches with its electrons kept, either over less than 0.2 eV or, if that minimum is no hop away, by a way no higher than its lowest hop. Values are for the settled form unless they say otherwise. No search was made for single electrons on one or two W ions, which r²SCAN may not hold. A vacancy lies at that O site of the perfect film which is left over when all O are matched to those by the least movement, so it can move while trapped electrons stay on some of the same metals. An ionised one often settles at another site, and its main level then includes that move. Annealing, which wasn't done, would let an ionised one find lower sites and the glass close up further about it, and so raise its levels. Where no other start held two electrons, some moved metals or an O by 1 to 3 Å to make room for them, and how fast such a form arises is unknown. A formation energy has the Fermi level at the conduction edge, counts O from ½O₂ and H from ½H₂ at rest, and has Kumagai and Oba's correction for a charge's images. A level (q/q′) is the Fermi level at which those charges tie. Levels are counted from the same method's conduction edge in the perfect cell, with its atoms at rest, so a negative one is in the gap and a positive one in the band. That edge is at Γ, from a 2×2×2 mesh. Electrons that spread over more than a quarter of the atoms are the band's, and give no value. Atoms' shares and charges, lengths and harmonic wavenumbers are r²SCAN's. A free energy adds the ideal gas and three modes for each atom that comes or goes, and no other change in the film's vibrations or edges. To see whether the glass itself had relaxed, each full shell's form was undone, with any missing O put back in the best of up to 25 holes. A form one hop away wasn't, and may include such a gain. It's the end of one of the lowest few hops, and others may end lower. A metal counts as bonded to O and to H within 2.65 and 2.45 Å for In and 2.55 and 2.25 Å for W. A bond to O is broken or made if it passes that by 0.15 Å on both sides. Coordinates are in Å from the O, the vacant site, the H or the middle of two H.", "film's_making": "The film is modelled by 6 cubic and periodic cells of 165 atoms, with no surface and no hydrogen of their own. They're fully oxidised (In at +3, W at +6), so no cation dopes them, and they have no carriers. A learned potential cooled each from a melt, at 30 K/ps from 1,900 to 700 K, at no pressure. Its cations began mixed at random, and cells so small can't show whether they would separate. r²SCAN relaxed the cells to zero pressure, though a cube keeps a shear stress, mostly of 1 to 2 GPa, and aged them: it put a vacancy (neutral, and +2) or a proton at each O, or a hydride beside each metal atom, relaxed, undid that and relaxed again, and kept forms that were over 0.04 eV lower with no O–O or metal–metal bond. A wider search can still find lower ones. A sputtered or ALD film isn't made so, and its structure may differ.", "known_errors": "A random sample of defects was repeated, across some tens of amorphous oxides of In or Sn with various other cations. At the same structures, 34 r²SCAN levels differed in VASP by 0.03 eV, and 70 formation energies by 0.05 (root mean squares; 2 and 4% of the gap). From each method's conduction edge, 136 levels lay on average 0.53 eV higher in r²SCAN than in the RPA with G₀W₀'s edge, and 0.38 higher in HSE06 (20 and 14% of G₀W₀'s gap). DD-PBE0's and HISS's differed from the RPA's by 2 and 4% of it (root mean squares), though their gaps are 19 and 23% wider. None of those was a one-electron level, or that of a hydroxyl's own search. The following tests are of the same methods in amorphous In–Ga–Zn oxides, and not in this film. At 34 sites r²SCAN's search was repeated with twice the effort and another seed. Of their 60 forms, 49 kept their energy within 0.05 eV. Seven came out lower, by up to 0.4 eV (about 30% of r²SCAN's gap), and four higher, by up to 0.75. Forms in five compositions were relaxed again in cells eight times as large, in r²SCAN at the lower cutoff and with no new search. Some bare vacancies then gave their electrons to the band, and fell by 0.4 to 1.5 eV (30% of r²SCAN's gap or more), so the small cell can hold forms that a film wouldn't. They were all three neutral ones whose filled level lay within 0.3 eV of the conduction edge, three of 13 from there to 0.7, and seven of nine at +1 within 0.6, but none of 13 deeper forms. With electrons kept at the defect, 39 levels moved by 0.05 eV (root mean square; 4% of that gap), and 81 formation energies by 0.06, but 20 others, in which more than five atoms move over 0.5 Å, by 0.18 (15%). Where the ionised vacancy barely stays at its site, how far it settles depends on the search. ", "lab_check": "Nothing that this method gives for defects in this film has been checked against measurements. Against six measured amorphous oxides with Sn or Mg, HSE06's gaps were on average 31% too narrow, and HISS's and DD-PBE0's 12 and 15% off (root mean squares). What follows is of the same method in oxides of In, Ga and Zn alone. We found no measured thermodynamic level or formation energy of this defect in an amorphous film, so those and their trends with composition are unchecked. In crystalline ZnO, each method makes the vacancy deep, with no stable +1 charge, as is observed. Its filled level's depth there was 32% (1.0 eV) less than its absorption peak's energy in HSE06, which misses our bar of 0.8 eV, and 9 to 11% less in DD-PBE0 and HISS. With no bar set, 53 neutral vacancies' filled levels in amorphous InGaZnO₄ were compared with the mean optical depths of states in two sorts of transistor, which were put down to vacancies only by comparison with DFT. On average HSE06's were 17 and 31% too shallow, DD-PBE0's 36 and 13% too deep, and HISS's within 15%. HSE06's gap of amorphous InGaZnO₄ is 21% under measured ones, and DD-PBE0's and HISS's are 8 to 9% over.", "cell": {"atoms": "In50 W10 O105", "side_Å": 13.13, "film's_density_g/cm³": 6.73}, "site": "cell 3, site 117 (In3), an O that was chosen at random, apart from its cell's others", "that_O_in_the_perfect_film": {"its_metals_(and_how_many_O_each_has)": "In at 2.03 Å (5 O), In at 2.06 Å (5 O), In at 2.28 Å (5 O)", "Bader_charge_e": -1.25, "electron's_potential_energy_over_the_mean_at_O_eV": 0.62, "atoms_within_3.5_Å_xyz": "O 0.00 0.00 0.00; In 0.25 1.40 1.46; In 1.53 -1.23 -0.63; In -1.36 -0.43 -1.78; O -2.73 -0.78 -0.27; O -0.73 1.46 -2.37; O 0.01 -2.06 -2.03; O 2.49 -1.08 1.21; O -2.79 1.74 0.12; O 2.24 -0.37 -2.42; O -0.22 3.36 0.51; O 2.22 2.23 1.38"}, "cell's_gap_eV": {"r²SCAN": 1.88, "HSE06": 2.87, "DD-PBE0": 3.65, "HISS": 3.78, "HSE06, relaxed": 2.92}, "calculated_static_permittivity_in_the_correction": 15.1, "charges": [{"charge": "+2", "starting_structures": "28, of which 2 went to another place or bonding", "film's_change": {"furthest_move": "O by 0.91 Å", "move_over_0.5_Å": "5 O and 4 In", "bonds_broken": "4 In–O", "bonds_made": "5 In–O"}, "atoms_within_3.5_Å_xyz": "In 0.46 1.58 1.72; In 1.73 -1.50 -0.91; O -0.11 -2.10 -1.54; O -0.76 1.27 -2.29; O -2.62 -0.66 -0.40; O 2.49 -0.90 0.89; In -1.44 -0.72 -2.30; O 0.08 2.94 0.26; O -2.74 1.82 0.38; O 2.24 -0.32 -2.49; In -1.54 2.80 -1.13; O -0.35 -1.72 3.01", "formation_energy_eV": {"r²SCAN": 3.94, "HSE06": 4.18, "DD-PBE0": 4.91, "HISS": 5.18, "HSE06, relaxed": 4.23}, "of_which_the_images'_correction_in_r²SCAN_eV": 0.34, "a_lower_form_one_hop_away": {"hop": "the vacancy moves", "barrier_in_r²SCAN_eV": 0.25, "formation_energy_eV": {"r²SCAN": 3.21, "HSE06": 3.32, "DD-PBE0": 4.04, "HISS": 4.28, "HSE06, relaxed": 3.36}}}, {"charge": "+1", "starting_structures": "7", "trapped_electrons": {"of_the_highest_filled_level": "In with 4 O has 42% (and gains 0.51 e), In with 4 O has 4% (and gains 0.06 e)", "closest_of_those_metals": "In–In at 3.87 Å, against 3.59 in the perfect film"}, "film's_change": {"furthest_move": "O by 0.88 Å", "move_over_0.5_Å": "3 O and 4 In", "bonds_broken": "4 In–O", "bonds_made": "4 In–O"}, "trapped_electrons'_Kohn–Sham_level_eV": {"r²SCAN": -0.87, "HSE06": -1.33, "DD-PBE0": -2.07, "HISS": -1.84, "HSE06, relaxed": -1.37}, "formation_energy_eV": {"r²SCAN": 3.51, "HSE06": 3.61, "DD-PBE0": 3.99, "HISS": 4.31, "HSE06, relaxed": 3.64}, "of_which_the_images'_correction_in_r²SCAN_eV": 0.08}, {"charge": "0", "starting_structures": "28", "trapped_electrons": {"of_the_highest_filled_level": "In with 3 O has 22% (and gains 0.62 e), In with 4 O has 20% (and gains 0.52 e)", "closest_of_those_metals": "In–In at 2.88 Å, against 3.59 in the perfect film"}, "film's_change": {"furthest_move": "O by 0.86 Å", "move_over_0.5_Å": "2 O and 2 In", "bonds_broken": "2 In–O", "bonds_made": "2 In–O"}, "atoms_within_3.5_Å_xyz": "In 1.12 -0.74 -0.49; In 0.33 1.32 1.35; O -2.61 -0.74 -0.40; O -0.02 -2.02 -1.88; O -0.78 1.28 -2.35; In -1.60 -0.67 -2.30; O 2.59 -1.05 1.03; O 2.14 -0.26 -2.29; O -0.06 3.18 0.32; O -2.73 1.76 0.18; In -1.51 2.83 -1.18", "trapped_electrons'_Kohn–Sham_level_eV": {"r²SCAN": -1.48, "HSE06": -2.08, "DD-PBE0": -2.83, "HISS": -2.63, "HSE06, relaxed": -2.19}, "formation_energy_eV": {"r²SCAN": 2.76, "HSE06": 2.64, "DD-PBE0": 2.66, "HISS": 3.1, "HSE06, relaxed": 2.63}}], "level_(+2/0)_from_the_conduction_edge_eV": {"r²SCAN": -0.59, "HSE06": -0.77, "DD-PBE0": -1.13, "HISS": -1.04, "HSE06, relaxed": -0.8}, "that_level_with_the_lower_forms_one_hop_away_eV": {"r²SCAN": -0.22, "HSE06": -0.34, "DD-PBE0": -0.69, "HISS": -0.59, "HSE06, relaxed": -0.36}, "stable_charge_at_the_conduction_edge,_before_any_hop": {"r²SCAN": "0", "HSE06": "0", "DD-PBE0": "0", "HISS": "0", "HSE06, relaxed": "0"}, "those_methods_agree_on_it": true, "levels_with_every_charge_at_the_chosen_site_eV": {"(+2/+1)": {"r²SCAN": -0.43, "HSE06": -0.57, "DD-PBE0": -0.92, "HISS": -0.87, "HSE06, relaxed": -0.59}, "(+1/0)": {"r²SCAN": -0.75, "HSE06": -0.98, "DD-PBE0": -1.33, "HISS": -1.2, "HSE06, relaxed": -1.01}}, "correlation_energy_U_there,_the_second_electron's_level_less_the_first's_eV": {"r²SCAN": -0.32, "HSE06": -0.4, "DD-PBE0": -0.41, "HISS": -0.33, "HSE06, relaxed": -0.42}, "note_on_the_runs": "A run of rough relaxations has up to four, with the time of all and the steps of the longest.", "run_times": ["rough r²SCAN relaxations of a search, in our DFT code, 51 runs (164 to 165 atoms): 64 to 1,938 s each on 4 vCPUs (AMD EPYC, Intel Xeon).", "relaxations with a learned potential, and not DFT, 2 runs (164 atoms): 6 s each on one shared H100.", "r²SCAN relaxation and single point, in our DFT code, 6 runs (164 to 165 atoms): 229 to 763 s each on 8 vCPUs (AMD EPYC, AMD EPYC 9755, Intel Xeon).", "single points in HSE06, DD-PBE0, HISS, with the search for lower states, in our DFT code, 4 runs (164 to 165 atoms): 45 to 104 s each on one H100.", "HSE06 relaxation and single point, in our DFT code, 4 runs (164 to 165 atoms): 25 to 77 s each on one H100.", "the molecule O₂ in each method, in our DFT code (2 atoms): 322 s on 8 vCPUs (Intel Xeon).", "r²SCAN force constants by finite differences, in our DFT code (165 atoms): 416 s on 8 vCPUs (Intel Xeon).", "single points in r²SCAN, HSE06, DD-PBE0, HISS, with the search for lower states, in our DFT code (165 atoms): 134 s on one H100.", "single points in HSE06, with the search for lower states, in our DFT code (165 atoms): 40 s on one H100."]}